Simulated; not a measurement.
{"formula": "Y2(CO3)2(C2O4)·2H2O", "space_group": "Cmcm", "property": "refractive index and optical absorption", "method": {"name": "r²SCAN+rVV10 by independent particles, moved to HSE06's gap, without excitons, local fields, phonons or spin–orbit coupling", "program": "dft", "known_error": "In our tests on 54 crystals with direct gaps over 1.2 eV, it missed the refractive index measured below the gap by 3% on average, while Abbe numbers were about a quarter too high, and absorption near the edge was often only half the measured."}, "notes": ["The remaining notes are on the crystal's structure and ground state.", "The gap in r²SCAN+rVV10 is typically 20 to 30% too narrow, by our tests."], "values": {"refractive_index_at_long_wavelengths": 1.56, "electronic_permittivity": 2.44, "refractive_index_at_589_nm": 1.57, "refractive_index_at_589_nm_by_polarisation": {"along a": 1.6, "along b": 1.58, "along c": 1.55}, "birefringence_at_long_wavelengths": 0.046, "birefringence_at_589_nm": 0.05, "abbe_number": 57, "onset_of_direct_absorption_at_1_per_μm_eV": 5.94, "onset_above_band_gap_eV": 0.53, "onset_of_direct_absorption_at_10_per_μm_eV": 6.59, "direct_absorption_at_589_nm_per_μm": 0, "efficiency_of_an_ideal_solar_cell_0.5_μm_thick_by_direct_absorption_percent": 0.0}, "structure": {"cell": {"a": 14.932, "b": 7.771, "c": 9.49}, "sites": [["Y", "8e", 0.2076, 0, 0], ["H", "16h", 0.1001, 0.3954, 0.0042], ["C", "8f", 0, 0.099, 0.0069], ["C", "8g", 0.2241, 0.8071, 0.25], ["O", "8e", 0.3638, 0, 0], ["O", "8g", 0.1784, 0.9485, 0.25], ["O", "16h", 0.075, 0.171, 0.0118], ["O", "16h", 0.2468, 0.2548, 0.6309]], "relaxed_in": "r²SCAN+rVV10", "starting_structure": "a calculated one from the Materials Project"}, "ground_state": {"method": "r²SCAN+rVV10", "program": "dft", "energy_above_hull_meV_per_atom": 4, "magnetic_order": "none"}, "notes_on_the_results": {"notes": ["Every transition is moved up by 1.37 eV, which makes the least direct gap 5.41 eV, as in HSE06. That is also its band gap.", "The transition across r²SCAN+rVV10's least direct gap, at Γ, is forbidden or nearly so: its Kane energy 2|p|²/m is under 0.01 eV. The first transition at that point whose mean Kane energy is 1 eV or more lies 1.41 eV higher.", "Direct absorption that is under 1 per μm, but can still matter in a thick piece, begins at the least direct gap of 5.41 eV.", "Some polarisation reaches 1 per μm at 5.74 eV, and at 6.02 eV all of them do, a spread of 0.28 eV. By axis, it is first reached at 5.74 eV along a, 6.02 eV along b and 6.02 eV along c. In between, the strongest absorption falls back to 1.7 per μm, at 5.90 eV.", "Up to 12 eV, the mean ε₂, smoothed, has peaks of 0.97 at 6.9 eV, 0.71 at 7.5 eV and 3.4 at 9.6 eV.", "The onsets share the error of HSE06's gap. In our tests on crystals other than halides to which it gave 4 to 6 eV, HSE06 missed 14 measured band gaps by 0.4 eV on average, nearly always too narrow, and 28 edges of absorption by as much, either way.", "The remaining notes are on the crystal's structure and ground state.", "The crystal's relaxation began in space group C222_1 with 44 atoms in the primitive cell, and ended within 0.03 Å of the higher symmetry of space group Cmcm."]}, "run_times": {"this_property": ["HSE06 single point with band energies (44 atoms, 16 k-points, bands at 4 k-points): 55 s on 16 vCPUs (AMD EPYC).", "r²SCAN+rVV10 single point with independent-particle optics, 2 runs (44 atoms, 36 k-points): 24 s (1 k-point for the optics, 93 empty bands) and 5.7 min (142 empty bands) on 16 vCPUs (AMD EPYC).", "Together these used 1.9 vCPU-hours."]}}